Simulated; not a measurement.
{"formula": "NiRuRhIr", "space_group": "R3m", "property": "Mössbauer parameters", "of": {"nucleus": "99Ru"}, "method": {"name": "r²SCAN", "program": "dft", "known_error": "In our tests its isomer shifts missed 11 measured ones by 0.06 mm/s on average, of a range of 1.9."}, "notes": ["The parameters are for atoms at rest. Velocities are for the γ ray of 89.4 keV. The coupling is eQVzz, for the excited level's tabulated quadrupole moment Q of +231 mb (Stone, IAEA, INDC(NDS)-0833, 2021).", "The hyperfine field rests on the calculated magnetic order, leaves out its orbital and dipolar parts, which can be as large, and isn't given as a value. In our tests on two oxides, with parallel spins, it was 0.9 and 2.9 times the measured one.", "The isomer shift is against Ru metal, from the density at the nucleus by a straight line that is fitted to the measured shifts of 11 sites. Four of those are complex ions, which we calculated in salts of our own choice. We haven't compared this nucleus's calculated couplings with measured ones.", "Spin–orbit coupling is left out, which can move the gradients at and beside Ir. In our tests it moved some heavy elements' by next to nothing, and Bi's in Bi₂Se₃ by over half.", "The gradients are those of the magnetic state, whose order, uneven filling of the orbitals or slight distortion can give a site a gradient or an asymmetry that the structure's symmetry forbids.", "The remaining notes are on the crystal's structure and ground state.", "r²SCAN can give a metal moments that are too large, or that the real one lacks, and can choose the wrong order."], "caution": "Some of these results are doubtful; see the notes after them.", "structure": {"cell": {"a": 2.683, "c": 25.356}, "sites": [["Ni", "3a", 0, 0, 0], ["Ru", "3a", 0, 0, 0.1661], ["Rh", "3a", 0, 0, 0.5844], ["Ir", "3a", 0, 0, 0.4146]], "relaxed_in": "r²SCAN", "starting_structure": "a calculated one from the Alexandria database"}, "values": {"sites": {"Ru": {"isomer_shift_mm_per_s": -0.05, "quadrupole_coupling_mm_per_s": 0.01, "contact_hyperfine_field_T": null}}}, "ground_state": {"method": "r²SCAN", "program": "dft", "energy_above_hull_meV_per_atom": 68, "magnetic_order": "antiferromagnetic", "kind_of_order_is_decided_in_this_method": false}, "notes_on_the_results": {"notes": ["At Ru, a coarser mesh of k-points changes the quadrupole coupling by 0.01 mm/s.", "So its gradient, in 10²¹ V/m², isn't given as a value: Vzz = +0.099 along c and η = 0.", "At Ru the calculation gives a contact hyperfine field of size 2.9 T.", "By Löwdin's projections, Ru's d orbitals hold 7.19 electrons, and dxy + dx²−y² − (dxz + dyz)/2 − dz² is +0.06, with z along the axis of Vzz. These counts move charge from anions to cations, so they compare only between sites with like neighbours, and to about 0.03 electron. A positive imbalance makes Vzz more positive, but uneven p orbitals, which aren't counted, often outweigh it.", "The remaining notes are on the crystal's structure and ground state.", "The magnetic order is undecided, since the lowest states are too close to rank with confidence."]}, "run_times": {"this_property": ["r²SCAN single point with electric field gradients, 2 runs (8 atoms, spin-polarised): 1.7 min (1,728 k-points) and 1.8 min (4,096 k-points) on 16 vCPUs.", "r²SCAN single point (8 atoms, 2,700 k-points, spin-polarised): 2.3 min on 16 vCPUs (AMD EPYC).", "Together these used 93 vCPU-minutes."]}}